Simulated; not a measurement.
{"formula": "BaNb4O6", "space_group": "P4/mmm", "property": "relaxed structure and formation energy", "method": {"name": "r²SCAN", "program": "dft", "known_error": "On oxides and halides in our tests, it missed measured formation enthalpies by 0.07 eV per atom and volumes by 1% on average. Its competing phases and elements may have used any of our builds. Put on one zero, their energies agreed within 0.13 meV per atom in nine of ten, but about one magnetic run in fifty ended in another state."}, "notes": ["A learned potential took the relaxation's first steps, and DFT finished it. No distortion of lower symmetry was looked for, except any that an order of spins or orbitals brings, so the crystal may be unstable against one.", "The hull is built from a list of measured and predicted phases of these elements, in the same method. Most of those were relaxed by a learned potential and then loosely by DFT, which in a few left the potential's cell as it was.", "In our tests the cohesive energies of 22 transition metals missed by 0.4 eV per atom on average, and a compound carries its elements' errors in proportion.", "The states at the Fermi level are averaged over about 0.1 eV.", "A label such as Nb1 counts that element's sites, in the structure's order.", "The formation energy is relative to bcc Ba, bcc Nb and O₂ molecules.", "Our list of phases has no other structure of this formula, so none was compared."], "values": {"formation_energy_eV_per_atom": -2.667, "energy_above_hull_meV_per_atom": 0, "cohesive_energy_eV_per_atom": 6.74, "band_gap_eV": 0.0, "states_at_fermi_level_per_eV_per_atom": 0.21, "unenhanced_sommerfeld_coefficient_mJ_per_K2_per_mol_of_atoms": 0.5, "density_g_per_cm3": 6.96, "volume_Å3_per_atom": 13.13, "magnetic_order": "none", "dimensions_of_bonding": 3, "is_polar": false, "nearest_neighbours_Å": {"Nb–O": 2.08, "Ba–O": 2.89}, "neighbours": {"Ba": "12 O (8 at 2.89 and 4 at 2.96 Å) [BaO₁₂ cuboctahedron]", "Nb1": "4 O (2 at 2.10 and 2 at 2.11 Å) and 8 Nb (4 at 2.91 and 4 at 2.96 Å)", "Nb2": "5 O (1 at 2.08 and 4 at 2.10 Å) and 4 Nb at 2.91 Å [NbO₅ square pyramid]", "O1": "4 Nb at 2.10 Å", "O2": "2 Nb at 2.08 Å (180° apart) and 4 Ba at 2.96 Å", "O3": "3 Nb (2 at 2.10 and 1 at 2.11 Å) and 2 Ba at 2.89 Å"}, "shortest_distances_of_other_pairs_Å": {"Ba–Nb": 3.62}, "lowest_mixture_of_other_formulas": [{"formula": "Ba3Nb16O23", "space_group": "Cmmm", "share_of_atoms": 0.603, "formation_energy_eV_per_atom": -2.629, "structure_is_from": "the Materials Project"}, {"formula": "Ba2Nb5O9", "space_group": "P4/mmm", "share_of_atoms": 0.383, "formation_energy_eV_per_atom": -2.818, "structure_is_from": "the Materials Project"}, {"formula": "Nb", "share_of_atoms": 0.014}], "energy_above_that_mixture_meV_per_atom": -3}, "structure": {"cell": {"a": 4.193, "c": 8.215}, "sites": [["Ba", "1a", 0, 0, 0], ["Nb", "2e", 0, 0.5, 0.5], ["Nb", "2h", 0.5, 0.5, 0.2536], ["O", "1b", 0, 0, 0.5], ["O", "1c", 0.5, 0.5, 0], ["O", "4i", 0, 0.5, 0.243]], "relaxed_in": "r²SCAN", "before_relaxation": {"source": "a calculated one from the Materials Project", "space_group": "P4/mmm", "cell": {"a": 4.226, "c": 8.268}, "sites": [["Ba", "1a", 0, 0, 0], ["Nb", "2e", 0, 0.5, 0.5], ["Nb", "2h", 0.5, 0.5, 0.254], ["O", "1b", 0, 0, 0.5], ["O", "1c", 0.5, 0.5, 0], ["O", "4i", 0, 0.5, 0.2426]]}}, "notes_on_the_results": {"notes": ["Through its 12 O, Ba shares faces with 4 Ba and 8 Nb, and corners with 4 Ba and 8 Nb. Through its 4 O, Nb1 shares corners with 4 Ba and 10 Nb (Nb–O–Nb 88 to 180°). Through its 5 O, Nb2 shares faces with 4 Ba, and corners with 9 Nb (Nb–O–Nb 88 to 180°).", "The relaxed crystal is itself among the listed phases, one from the Materials Project, and the Materials Project or the COD lists a sample in its space group.", "No lower state came from starting with parallel or opposed spins. The first, coarse run had moments, which died in the relaxation."]}, "run_times": {"relaxation_and_ground_state": ["r²SCAN single point, 18 runs: from 6 s (11 atoms, 150 k-points, light settings) to 56 s (22 atoms, 75 k-points, spin-polarised, light settings) on 4 vCPUs, summing to 6.4 min.", "r²SCAN relaxation, 2 runs (11 atoms, 294 k-points, spin-polarised, 6 steps): 34 to 48 s each on 4 vCPUs (Intel Xeon).", "r²SCAN single point with band energies (11 atoms, 294 k-points, bands at 160 k-points): 12 s on 4 vCPUs (AMD EPYC 9R45).", "Together these used 32 vCPU-minutes."]}}